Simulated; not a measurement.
{"formula": "Y5CoSe4", "space_group": "I4/m", "property": "Bader charges", "method": {"name": "r²SCAN, with Bader's analysis of the density", "program": "our DFT code", "known_error": "In our tests on over 100 crystals, our DFT code's and VASP's mean charges of an element differed by 0.01 e in the median, and by about 0.3 e at most, in perchlorates, where our DFT code's match a calculation with all the electrons."}, "notes": ["A Bader charge is not an oxidation state: in a salt it's usually smaller, and in an alloy it also counts how the atoms share the space.", "Our own script averages the atoms' charges, and gives any maximum of the density on a bond between two like atoms of a non-metal or metalloid to those atoms.", "Electrons between the atoms, as in an electride, count as an atom's unless the density has a maximum there.", "The remaining notes are on the crystal's structure and ground state.", "r²SCAN can give a metal moments that are too large, or that the real one lacks, and can choose the wrong order."], "caution": "The crystal's structure or ground state is in some doubt; see the notes after the results.", "structure": {"cell": {"a": 9.137, "c": 5.81}, "sites": [["Y", "2a", 0, 0, 0], ["Y", "8h", 0.2308, 0.4099, 0], ["Co", "2b", 0, 0, 0.5], ["Se", "8h", 0.0938, 0.6939, 0]], "relaxed_in": "r²SCAN", "starting_structure": "a calculated one from the Alexandria database"}, "values": {"mean_charges_e": {"Y": 1.67, "Co": -2.4, "Se": -1.49}, "mean_basin_volumes_Å3": {"Y": 16.5, "Co": 31.1, "Se": 32.3}}, "ground_state": {"method": "r²SCAN", "program": "our DFT code", "energy_above_hull_meV_per_atom": 30, "magnetic_order": "antiferromagnetic"}, "notes_on_the_results": {"notes": ["The remaining notes are on the crystal's structure and ground state.", "The ground state's bands, in r²SCAN, touch or overlap only slightly, and that functional can close a real gap."]}, "run_times": {"this_property": ["Our DFT code, r²SCAN single point with Bader charges (20 atoms, 216 k-points, spin-polarised): 3.7 min on 16 vCPUs (AMD EPYC)."]}}